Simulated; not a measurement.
{"formula": "Zr3Pt4Sb4", "space_group": "I-42m", "property": "refractive index and optical absorption", "method": {"name": "r²SCAN by independent particles, moved to HSE06's gap, without excitons, local fields, phonons or spin–orbit coupling", "program": "dft", "known_error": "In our tests on 54 crystals with direct gaps over 1.2 eV, it missed the refractive index measured below the gap by 3% on average, while Abbe numbers were about a quarter too high, and absorption near the edge was often only half the measured."}, "notes": ["If p, d or f levels of Pt and Sb form a band edge, spin–orbit coupling mixes them, which can brighten a weak or forbidden transition, though not one that parity forbids.", "The onsets share the error of HSE06's gap. In our tests on nine compounds of Pd, Pt or Ir without moments, none an oxide, fluoride or chloride, HSE06 missed the measured gap by 0.3 eV on average, either way.", "The remaining notes are on the crystal's structure and ground state.", "The gap in r²SCAN is typically 20 to 30% too narrow, by our tests.", "With spin–orbit coupling a gap in r²SCAN is usually too narrow, so it needn't be nearer the real one than the gap without."], "caution": "Some of these results are doubtful; see the notes after them.", "values": {"refractive_index_at_long_wavelengths": 3.86, "electronic_permittivity": 14.9, "refractive_index_at_589_nm": 5.36, "refractive_index_at_589_nm_by_polarisation": {"across c": 5.4, "along c": 5.28}, "birefringence_at_long_wavelengths": 0.051, "birefringence_at_589_nm": 0.111, "abbe_number": null, "onset_of_direct_absorption_at_1_per_μm_eV": 1.99, "onset_above_band_gap_eV": 0.57, "onset_of_direct_absorption_at_10_per_μm_eV": 2.18, "direct_absorption_at_589_nm_per_μm": 4.4, "efficiency_of_an_ideal_solar_cell_0.5_μm_thick_by_direct_absorption_percent": 15.4}, "structure": {"cell": {"a": 6.381, "c": 12.537}, "sites": [["Zr", "2a", 0, 0, 0], ["Zr", "4d", 0, 0.5, 0.25], ["Pt", "8i", 0.2355, 0.2355, 0.1307], ["Sb", "4c", 0, 0.5, 0], ["Sb", "4e", 0, 0, 0.2659]], "relaxed_in": "r²SCAN", "starting_structure": "a calculated one from the Open Quantum Materials Database"}, "ground_state": {"method": "r²SCAN", "program": "dft", "energy_above_hull_meV_per_atom": 0, "magnetic_order": "none"}, "notes_on_the_results": {"notes": ["Every transition is moved up by 0.28 eV, which makes the least direct gap 1.90 eV, as in HSE06. The band gap in HSE06 is 1.42 eV, and without phonons nothing is absorbed between the two.", "The transition across r²SCAN's least direct gap, at Γ, is forbidden or nearly so: its Kane energy 2|p|²/m is under 0.01 eV. The first transition at that point whose mean Kane energy is 1 eV or more lies 0.37 eV higher.", "The polarisations' onsets lie close together: their spread, from where one reaches 1 per μm to where all do, is 0.04 eV.", "Up to 9 eV, the mean ε₂, smoothed, has peaks of 30 at 2.8 eV and 11 at 6.0 eV.", "Light of 589 nm lies above the direct gap, so the index there is the real part of a complex one, which we haven't tested and which can change fast with the wavelength. The mean index rises by 0.8934 from 656 to 486 nm, for an Abbe number of 4.9, which doesn't count, since the crystal absorbs at or near those wavelengths.", "Sunlight (AM1.5G) offers 32.0 mA/cm² above the band gap of 1.42 eV, of which a film 500 nm thick on a mirror, with no reflection at its front, absorbs 15.1 by direct transitions. With only the radiative loss of a perfect absorber with that gap, a film's efficiency would be 15.4%. With so indirect a gap a real film also absorbs with a phonon's help, as silicon does, and could be far more efficient.", "Spin–orbit coupling, which is left out, narrows the least direct gap by 0.15 eV, and may move the onsets by as much."]}, "run_times": {"this_property": ["HSE06 single point with band energies (11 atoms, 75 k-points, bands at 6 k-points): 77 s on 16 vCPUs (AMD EPYC).", "r²SCAN single point with independent-particle optics, 2 runs (11 atoms, 75 k-points): 25 s (1 k-point for the optics, 55 empty bands) and 4.3 min (83 empty bands) on 4 vCPUs (AMD EPYC).", "Together these used 40 vCPU-minutes."]}}